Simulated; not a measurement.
{"material": "amorphous Ge₉Ag₅Te₆₆S₂₀", "nominal_atomic_percent": {"Ag": 5.0, "Ge": 9.0, "S": 20.0, "Te": 66.0}, "how_its_cells_were_made": "The learned potential PET-MAD-S 1.6 cooled 6 melts of about 100 atoms (starting temperature 1100 to 1400 K) at 12 to 15 K/ps, under 1 GPa and with its pressure corrected to DFT's, to 45% of their starting temperature, and then to 300 K in a few ps. VASP, in r²SCAN+rVV10 without spin, then relaxed each glass's atoms and volume at 0 K. The melts were cooled under a load, which was chosen to bring six trial glasses near their measured densities. So fast a quench leaves more disorder than a real glass has, and the composition may really crystallise or unmix.", "cell": "Number 3 of 6. One cell's values scatter about the glass's.", "atoms_in_the_cell": {"Ag": 4, "Ge": 9, "S": 20, "Te": 65}, "structure": {"method": "A learned potential's quench, last relaxed in r²SCAN+rVV10 by our DFT code.", "cubic_cell_side_angstrom": 14.642, "positions_angstrom": {"Ag": [[3.35, 8.13, 0.66], [13.4, 2.01, 11.6], [1.86, 2.02, 12.54], [10.89, 2.64, 0.28]], "Ge": [[4.24, 0.54, 3.56], [4.8, 11.41, 10.1], [3.58, 6.98, 9.9], [10.43, 10.71, 10.59], [2.12, 10.02, 8.52], [6.25, 14.62, 6.55], [8.22, 6.08, 2.48], [3.45, 1.98, 6.85], [1.62, 3.95, 9.41]], "S": [[3.03, 3.66, 11.05], [2.63, 11.84, 9.71], [3.89, 8.65, 8.32], [7.36, 12.79, 7.25], [11.98, 12.31, 10.76], [3.11, 2.14, 4.65], [3.26, 13.14, 3.64], [4.68, 3.66, 7.5], [5.37, 13.14, 11.29], [8.53, 7.79, 4.13], [4.3, 1.4, 1.57], [9.84, 10.76, 8.43], [2.34, 5.8, 8.31], [4.19, 14.57, 7.43], [5.99, 6.52, 2.19], [2.06, 10.4, 6.33], [8.59, 11.15, 11.8], [6.28, 0.02, 4.32], [1.43, 2.35, 7.79], [10.43, 3.44, 9.4]], "Te": [[6.44, 7.91, 5.26], [14.55, 7.1, 7.53], [6.55, 3.83, 5.76], [10.19, 0.53, 5.42], [14.54, 9.84, 0.62], [5.92, 5.72, 9.71], [10.96, 0.99, 12.67], [2.55, 9.7, 13.06], [13.82, 4.31, 10.14], [8.95, 3.92, 3.87], [0.82, 5.0, 5.19], [1.66, 7.01, 11.99], [3.48, 5.76, 13.86], [14.47, 0.8, 4.77], [13.34, 11.88, 8.35], [14.05, 7.24, 14.36], [4.92, 1.51, 13.13], [5.16, 4.11, 1.98], [1.56, 13.16, 1.94], [0.12, 8.88, 9.73], [12.27, 1.63, 8.82], [13.89, 3.99, 13.93], [14.61, 14.33, 8.24], [10.41, 6.91, 1.14], [5.13, 10.1, 4.13], [10.71, 5.68, 5.25], [0.01, 6.31, 2.71], [12.65, 3.66, 5.2], [8.43, 8.81, 8.31], [10.37, 5.07, 13.74], [13.87, 9.38, 4.38], [10.39, 0.56, 1.98], [7.91, 1.93, 7.29], [0.48, 14.46, 11.91], [12.36, 13.57, 4.51], [9.91, 12.14, 0.56], [13.22, 11.08, 12.92], [10.66, 7.09, 8.83], [5.4, 2.08, 10.44], [5.69, 9.58, 1.43], [11.32, 8.32, 11.28], [12.12, 10.39, 2.48], [3.16, 12.67, 14.22], [12.8, 3.76, 2.13], [13.68, 13.53, 14.14], [7.31, 14.62, 10.48], [7.54, 0.39, 13.47], [6.73, 6.84, 13.88], [7.83, 1.38, 1.56], [0.07, 11.78, 5.78], [10.29, 11.1, 4.66], [8.42, 12.02, 2.85], [5.66, 12.21, 0.57], [5.05, 9.43, 11.88], [9.02, 9.84, 13.79], [5.87, 10.91, 7.72], [10.41, 14.32, 8.08], [2.32, 8.01, 3.21], [7.71, 7.0, 11.32], [9.12, 2.51, 11.17], [1.86, 3.64, 0.22], [12.14, 8.38, 6.63], [7.43, 4.2, 0.14], [3.48, 5.96, 4.61], [14.55, 1.53, 2.08]]}}, "density": {"method": "The volume that VASP's r²SCAN+rVV10 gave after the learned potential's quench.", "known_error": "It was about 4% under the measured density in 32 chalcogenide glasses and films.", "g_per_cm3": 5.3}, "thermal_conductivity": {"method": "Calculated by the harmonic theory of Allen and Feldman, in r²SCAN+rVV10 without spin, by our plane-wave PAW DFT code. That relaxed the cell's atoms again at its volume, to 0.003 eV/Å, and found its force constants by perturbation theory, at 420 eV and Γ. They were interpolated to 4×4×4 wavevectors. The long-ranged forces of the Born charges are left out in this cell, where the filled and empty levels at that k-point, which may be a defect's, lie within 0.5 eV, and the levels there are smeared by 0.05 eV. A mode's diffusivity sums its couplings to the others by the heat flux, and we gave that sum's delta function a Gaussian's standard deviation of 0.33 meV, which is four spacings of the lower half of the modes. The modes have Bose–Einstein statistics, and the structure is frozen at every temperature. Anharmonicity, the long free paths of sound waves, any electrons' heat and a film's interfaces are left out.", "known_error": "It usually reads low, and it failed its check on changes. For about 35 chalcogenide glasses and films at room temperature, it gave a median of about 0.75 of the measured value, and 0.6 to 1.15 for eight in ten. Most bulk selenides read about 0.7, as did Ge₂Sb₂Te₅, the best-measured film, while one laboratory's films and two Te-rich glasses mostly read high. It followed the changes among bulk Ge–Ga–Se glasses, but among like tellurides it did worse than assuming none. Other temperatures are unchecked, and many such glasses soften or crystallise below 600 K.", "at_300_k_w_per_m_k": 0.143, "along_x_y_and_z_at_300_k_w_per_m_k": [0.143, 0.137, 0.149], "by_temperature_w_per_m_k": {"100 K": 0.133, "150 K": 0.139, "200 K": 0.141, "250 K": 0.142, "300 K": 0.143, "400 K": 0.144, "500 K": 0.144, "600 K": 0.144}}, "run_times": ["r²SCAN+rVV10 relaxation, perturbation theory and Allen–Feldman sums in our DFT code (98 atoms): 3,553 s on 16 vCPUs (AMD EPYC)."]}